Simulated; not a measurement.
{"formula": "Y2WO6", "space_group": "P2_12_12_1", "property": "point defect", "of": {"defect": "O vacancy", "site": ["O", "4a", 0.0827, 0.8439, 0.0307]}, "method": {"name": "r²SCAN supercell at one k-point, searched from several starting structures in PBEsol, corrected for its size, and set against HSE06's band edges", "program": "VASP 6.6.1, with our DFT code for the band edges and the permittivity, and pydefect 0.10.1 for the correction", "known_error": "Seven anion vacancies' levels were 0.6 eV from measured ones on average; formation energies were 0.5 eV off for Schottky and Frenkel pairs, nearly all in halides, and a like calculation of neutral oxygen vacancies was 0.8 eV off."}, "notes": ["The remaining notes are on the crystal's structure and ground state.", "A real form can lie above another if it is made at high pressure or temperature. DFT can also misrank two forms, as r²SCAN puts rutile above anatase, and hcp Co above bcc.", "In a wide-gap oxide of Ti, V, Nb, Ta, Mo or W, the gap in r²SCAN is typically 0 to 15% below the measured edge of absorption, by our tests."], "caution": "Some of these results are doubtful; see the notes after them.", "structure": {"cell": {"a": 5.22, "b": 9.049, "c": 9.905}, "sites": [["Y", "4a", 0.0196, 0.103, 0.4656], ["Y", "4a", 0.0369, 0.2195, 0.8719], ["W", "4a", 0.0392, 0.495, 0.3471], ["O", "4a", 0.0827, 0.8439, 0.0307], ["O", "4a", 0.1749, 0.9528, 0.2965], ["O", "4a", 0.1831, 0.6374, 0.8194], ["O", "4a", 0.1932, 0.6392, 0.2365], ["O", "4a", 0.2307, 0.1129, 0.0679], ["O", "4a", 0.2525, 0.4102, 0.9936]], "relaxed_in": "r²SCAN", "starting_structure": "a measured one from the Crystallography Open Database"}, "values": {"host_band_gap_eV": 4.99, "stable_charges": [2, 1, 0], "further_charges_may_be_stable": true, "transition_levels": [{"charges": "+2/+1", "above_valence_band_eV": 3.96, "below_conduction_band_eV": 1.02}, {"charges": "+1/0", "above_valence_band_eV": 3.97, "below_conduction_band_eV": 1.02}], "formation_energy_with_fermi_level_at_valence_band_top_eV": {"+2": -5.3, "+1": -1.34, "0": 2.63}, "formation_energy_with_fermi_level_in_mid_gap_eV": -0.31, "growth_for_these_energies": {"favours_the_defect": "most", "chemical_potentials_from_elements_at_0_K_eV": {"O": -3.39}, "in_equilibrium_with": ["elemental W", "solid Y₆WO₁₂ from the Materials Project"]}, "opposite_growth": {"chemical_potentials_from_elements_at_0_K_eV": {"O": -1.1}, "in_equilibrium_with": ["O₂ gas at 1000 K and 1 bar"], "adds_to_formation_energy_eV": 2.29}, "unpaired_electrons": {"+2": 0, "+1": 1, "0": 2}, "capture_of_a_carrier": {"charge_before": 1, "captures": "hole", "zero_phonon_line_eV": 3.96, "relaxation_energy_eV": 1.37, "mean_phonon_energy_meV": 56, "huang_rhys_factor": 24.7, "classical_barrier_to_nonradiative_capture_eV": 1.22, "emission_peak_if_radiative_eV": 2.59, "emission_width_at_300_K_eV": 0.73}}, "ground_state": {"method": "r²SCAN", "program": "our DFT code", "energy_above_hull_meV_per_atom": 16, "magnetic_order": "none"}, "notes_on_the_results": {"notes": ["Charges from +2 to 0 were calculated, in a supercell of 72 atoms whose images lie 10.4 Å apart. There, at one mean-value k-point, away from Γ, VASP relaxed eleven defect structures with PBEsol, and then, with r²SCAN, the best at each charge that the defect held. A relaxation stops, often at its first step in the second functional, once it is predicted to gain under 4 meV more in the first or 8 meV in the second, and that gain is counted. One that runs out of steps may have up to 50 meV left. The size correction (after Kumagai and Oba) uses a static permittivity of 16.9 to 19.6 by axis. Of three sites it is on the one that is lowest at a charge of +2, by 0.30 and 0.44 eV in PBEsol. Its other charges were started only there, and on another site its levels may differ. Of the six sites that O has, only three were calculated.", "Aligned by the mean electrostatic potential, HSE06's valence-band top lies 0.74 eV below r²SCAN's, and its conduction-band bottom 0.44 eV above r²SCAN's, whose gap is 3.81 eV with the supercell's settings. These values leave out spin–orbit coupling, which narrows the ground state's gap by 0.08 eV. Unless it is said below, a deep level stays put while those edges move, so its depth changes by that edge's shift.", "At a charge of +2, its nearest W (at first 1.93 Å away) moves about 0.15 Å outwards, and its 2 nearest Y (at first 2.24 Å away) move about 0.15 Å outwards. At a charge of +1, with one unpaired electron and 53% of the atoms' spin on one W, its nearest W (at first 1.93 Å away) moves about 0.1 Å outwards, and its 2 nearest Y (at first 2.24 Å away) move about 0.1 Å outwards. At a charge of 0, with two unpaired electrons and 62% of the atoms' spin on one W, its nearest W (at first 1.93 Å away) moves by under 0.05 Å on average, and its 2 nearest Y (at first 2.24 Å away) move by under 0.05 Å on average.", "At a charge of +1 the defect can capture a hole from the valence-band top, which frees 3.96 eV. The atoms then move, by 4.5 amu^½ Å in mass-weighted distance, and give 1.37 eV to phonons, so the emission peaks at 2.59 eV. Of that relaxation, 0.36 eV is the correction for the cell's size, mostly for the ions' polarisation beyond it. The motion and its forces are only those within the cell. By the forces that set off that motion, the phonons' mean energy is 56 meV, and so the Huang–Rhys factor is 25. That makes the band 0.65 eV wide at half its height in the cold, and 0.73 eV at 300 K. The two states' parabolas cross 1.2 eV up, which is the classical barrier to capture without light. Any error in HSE06's gap passes into these energies. Stiff modes rule the phonons' mean energy, so the Huang–Rhys factor is a lower bound. The hole is taken from its band's edge, though by this method it first traps itself in this crystal, by 1.03 eV, which would lower the zero-phonon line by as much. In our tests in GaN, this method's emission peaks were 0.15 to 0.9 eV too low.", "No run was made at a negative charge, since the search stops where PBEsol shows no level of the defect's own for more electrons, so such a state isn't ruled out.", "O₂ is taken as no richer than at 1000 K and 1 bar, and all else is at 0 K. With the Fermi level less than 2.65 eV above the valence-band top its energy is below zero, so it would form until it had pushed the Fermi level back.", "The charge +1 is stable by only 0.01 eV, which is within this method's error, so it may not be stable at all. Each charge's spin was chosen at a k-point that splits degenerate levels, and in PBEsol unless another came close there, so a higher one may be the true one. In such a compound of W, HSE06's gap may be too wide as well as too narrow, and the levels' depths err with it. The edges' error also passes into the formation energies of charged states, and of those with a shallow or localised carrier.", "The remaining notes are on the crystal's structure and ground state.", "The crystal lies 16 meV per atom above another structure of this formula, one from the Materials Project in space group P2/c."]}, "run_times": {"this_property": ["Our DFT code, r²SCAN single point (36 atoms, 24 k-points): 27 s on 4 vCPUs (AMD EPYC).", "Our DFT code, HSE06 single point with band energies (36 atoms, 12 k-points, bands at 3 k-points): 3.7 min on 16 vCPUs (AMD EPYC).", "Our DFT code, r²SCAN single point with band energies (36 atoms, 54 k-points, bands at 4 k-points): 15 s on 16 vCPUs (AMD EPYC).", "Our DFT code, r²SCAN DFPT Γ-point phonons, permittivity and Born charges with their ground state (36 atoms, 24 k-points, further k-points of its own for the field's response): 2.8 min on 16 vCPUs (AMD EPYC).", "pydefect, finite-size charge corrections, 10 runs: 2 to 3 s each on 4 vCPUs (AMD EPYC), summing to 22 s.", "Its runs, timed or not, include those on the perfect crystal, and any on an element, but not those behind its hull of competing phases."]}}